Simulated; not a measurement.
{"formula": "CaAl2Si2O7(OH)2·H2O", "space_group": "Cmcm", "property": "relaxed structure and ground state", "method": {"name": "BEEF-vdW", "program": "VASP 6.6.1", "in_general": "The crystal is relaxed with density functional theory in VASP, a plane-wave PAW code, using BEEF-vdW, a nonlocal van der Waals functional that was trained on molecules, solids and surfaces, with spin. DFT starts from a learned potential's guess (PET-MAD or PET-OMat) where that lies near the starting structure, and from the starting structure too where the guess goes far. A few collinear magnetic orders are tried wherever a moment survives, and the relaxation keeps the starting symmetry unless such an order lowers it. All this is at 0 K, for perfectly ordered crystals, without zero-point energy, spin–orbit coupling or a Hubbard U. VASP gives the energies, forces and stresses, and our own optimiser moves the atoms and the cell, with the stress corrected for the finite cutoff."}, "structure": {"cell": {"a": 5.915, "b": 8.935, "c": 13.282}, "sites": [["Ca", "4c", 0, 0.1633, 0.25], ["Al", "8d", 0.25, 0.25, 0], ["H", "8f", 0, 0.0378, 0.5631], ["H", "8f", 0, 0.166, 0.6895], ["Si", "8f", 0, 0.4824, 0.6327], ["O", "4c", 0, 0.4508, 0.25], ["O", "4c", 0, 0.8948, 0.25], ["O", "8f", 0, 0.1441, 0.5511], ["O", "8f", 0, 0.3605, 0.0659], ["O", "16h", 0.2275, 0.3822, 0.6154]], "relaxed_in": "BEEF-vdW", "starting_structure": "a measured one from the Crystallography Open Database", "before_relaxation": {"space_group": "Cmcm", "cell": {"a": 5.85, "b": 8.79, "c": 13.122}, "sites": [["Ca", "4c", 0, 0.1667, 0.25], ["Al", "8d", 0.25, 0.25, 0], ["H", "8f", 0, 0.0383, 0.561], ["H", "8f", 0, 0.1623, 0.6886], ["Si", "8f", 0, 0.4807, 0.6328], ["O", "4c", 0, 0.4504, 0.25], ["O", "4c", 0, 0.8899, 0.25], ["O", "8f", 0, 0.1382, 0.5477], ["O", "8f", 0, 0.3629, 0.0648], ["O", "16h", 0.2273, 0.3785, 0.617]]}}, "values": {"volume_Å3_per_atom": 9.24, "density_g_per_cm3": 2.97, "formation_energy_eV_per_atom": -2.345, "band_gap_eV": 5.35, "least_direct_gap_eV": 5.35, "magnetic_order": "none"}, "measured": ["Measured at 295 K: a = 5.850 Å, b = 8.790 Å and c = 13.122 Å (Kolesov et al., European Journal of Mineralogy, 2007; COD 9010839). The relaxed volume is 4.0% larger. In the measured cell, the relaxed fractional coordinates put every atom within 0.07 Å of its measured place."], "notes_on_the_results": {"notes": ["Relaxed CaAl₂Si₂O₇(OH)₂·H₂O: space group Cmcm, 38 atoms in the primitive cell, 9.24 Å³ per atom, 2.97 g/cm³", "Neighbours: Ca has 8 O (6 at 2.40 to 2.57 and 2 at 3.01 Å) [4 more O at 3.51 to 3.61 Å]. Al has 6 O (2 at 1.88, 2 at 1.94 and 2 at 1.98 Å) [AlO₆ octahedron, angles 80 to 100°]. H1 has 1 O at 0.96 Å, and faces 1 O at 2.22 Å (O–H···O 127°). H2 has 1 O at 0.97 Å, and faces 1 O at 1.85 Å (O–H···O 140°). Si has 4 O (2 at 1.63, 1 at 1.66 and 1 at 1.67 Å) [SiO₄ tetrahedron, angles 101 to 113°]. O1 has 2 Si at 1.67 Å (138° apart) and 1 Ca at 2.57 Å. O2 has 2 H at 0.97 Å (112° apart) and 1 Ca at 2.40 Å. O3 has 1 H at 0.96 Å and 2 Al at 1.88 Å (Al–O–Al 104°). O4 has 1 Si at 1.66 Å, 2 Al at 1.98 Å and 1 Ca at 3.01 Å. O5 has 1 Si at 1.63 Å, 1 Al at 1.94 Å (Si–O–Al 120°) and 1 Ca at 2.44 Å. The shortest Al–Al distance is 2.96 Å, Al–Si 3.10 Å, Si–Si 3.11 Å, Ca–Si 3.53 Å and Ca–Al 3.72 Å.", "Formation energy: −2.345 eV per atom, from fcc Ca (space group Fm-3m), fcc Al (space group Fm-3m), H₂ molecules, Si (space group Fd-3m) and O₂ molecules.", "Magnetism: no moments survive from a start with parallel spins.", "Band gap (BEEF-vdW): 5.35 eV, direct, at Γ."]}, "run_times": {"this_calculation": ["The learned potential PET-MAD, first guess at the structure, which DFT may not use (38 atoms): 12 s on 4 vCPUs (Intel Xeon).", "VASP, BEEF-vdW single point, 2 runs (38 atoms): 2.0 min (16 k-points, spin-polarised, light settings) and 3.0 min (64 k-points) on 32 vCPUs (AMD EPYC).", "The learned potential PET-OMat, finite-difference Hessian to precondition DFT's relaxation (38 atoms): 13 s on 4 vCPUs (Intel Xeon).", "VASP, BEEF-vdW relaxation (38 atoms, 16 k-points, 3 steps): 4.0 min on 32 vCPUs (AMD EPYC).", "VASP, BEEF-vdW single point with band energies (38 atoms, 24 k-points, bands at 62 k-points): 3.7 min on 32 vCPUs (AMD EPYC).", "Together these used 6.8 vCPU-hours."]}}